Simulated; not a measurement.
{"formula": "PbVO2(SeO3)F", "space_group": "Pbca", "property": "each d shell's own U and V, and the gap and moments with them", "method": {"name": "linear response for U and V, starting from the crystal as relaxed in r²SCAN", "program": "dft", "settings": {"element": "V"}, "run_in": "PBEsol+U+V", "as_run": ["The DFT code calculated U and V by linear response in PBEsol, without spin and with no atom moved, and repeated that until they were self-consistent."], "by_quantity": ["band gap: PBEsol with its own U and V"], "in_general": "U, the repulsion within a d shell, and V, that with the ligands' p shells, come from their occupations' response to shifted levels, self-consistently in PBEsol, on the ground state's structure and magnetic order. A U belongs to its functional and orbitals, here the 2+ ions'. Gaps missed measured ones by 0.7 eV on average. A 3d oxide's valence top can be falsely O p, as in LiCoO₂. The DFT code calculates the states, their responses and each U and V. Our own scripts take means, gaps and orbitals' shares from its outputs, and the middle of any V that it gives only as a range.", "caveats": ["U and V are calculated, but the orbitals on which they act were chosen here partly for giving gaps nearer to some measured ones, perhaps including this crystal's."]}, "notes": ["The DFT code calculated U and V by linear response in PBEsol, without spin and with no atom moved, and repeated that until they were self-consistent."], "structure": {"cell": {"a": 8.159, "b": 12.974, "c": 9.848}, "sites": [["Pb", "8c", 0.1463, 0.1744, 0.2387], ["V", "8c", 0.0821, 0.5969, 0.9492], ["Se", "8c", 0.1733, 0.5884, 0.5517], ["O", "8c", 0.0463, 0.016, 0.3732], ["O", "8c", 0.1323, 0.6074, 0.3873], ["O", "8c", 0.139, 0.1515, 0.5669], ["O", "8c", 0.1766, 0.6676, 0.8386], ["O", "8c", 0.2313, 0.0409, 0.055], ["F", "8c", 0.0974, 0.7011, 0.0999]], "relaxed_in": "r²SCAN", "starting_structure": "a measured one from the Crystallography Open Database"}, "values": {"mean_U_by_linear_response_in_eV": 6.82, "mean_V_to_the_ligands_by_linear_response_in_eV": 1.28, "band_gap_by_PBEsol+U+V_in_eV": 3.69, "largest_moment_of_an_atom_by_PBEsol+U+V_in_μB": 0, "d_share_of_the_valence-band_top_by_PBEsol+U+V_in_%": 2}, "notes_on_the_results": {"notes": ["U: V 6.82 eV. V: V–F 1.34 eV at 2.01 Å; V–O 1.59 eV at 1.62 Å and 0.73 eV at 2.29 Å, with 1.27 to 1.40 eV at lengths between.", "Raising the d levels of one V atom drives electrons out of its shell at 0.485 per eV with the potential held, and at 0.118 once the other electrons have responded. U is roughly the difference of those two rates' reciprocals.", "Occupations of the natural d orbitals, out of 1: V, 3.05 electrons, 0.38, 0.34, 0.28 × 2, 0.24 of each spin.", "Band gap: U and V give 3.69 eV, the same U alone gives 3.22 eV, and plain PBEsol gives 2.80 eV.", "Within 0.3 eV of the k-mesh's band edges, the valence band is 74% O p, 4% F p and 18% other orbitals, and the conduction band 56% V d, 15% O p, 11% Se p and 16% other orbitals. Here d is counted on the 2+ ions' orbitals, and the other orbitals are all the rest, such as s bands and the other cations' empty shells."]}, "run_times": {"this_calculation": ["PBEsol+U+V self-consistent Hubbard parameters by DFPT with ground states and bands (72 atoms, 2 k-points, 2-point q-mesh): 23 min on 60 vCPUs (AMD EPYC)."]}}